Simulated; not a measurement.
{"title": "Later ligand exchange, on amorphous InGaZnO₄ with 6.9 OH per nm²: first SiH₃(NiPr₂) binds at O–H and loses NiPr₂ as HNiPr₂; and in this step the grafted group loses H as H₂ to another O–H", "sort": "later ligand exchange", "process": "Steps of this sort occur in a precursor's half-cycle of atomic layer deposition. These molecules and this surface are one of many combinations that were calculated for comparison, and need not be a working process.", "equation": "O–H* + O–SiH₃* → (O)₂SiH₂* + H₂", "notation": "A star marks what is bound to the surface. The atoms before a grafted atom count the surface's hydrogens that its ligands have taken, and it may be bonded to more. NiPr₂ is diisopropylamido.", "surface": "amorphous InGaZnO₄ with 6.9 OH per nm², carrying the product of O–H* + SiH₃(NiPr₂) → O–SiH₃* + HNiPr₂. Its Si atom is bonded to one O of the face's own", "molecules": ["SiH₃(NiPr₂), (diisopropylamino)silane (DIPAS)", "H₂, hydrogen"], "series": [{"series": "on several surfaces: first SiH₃(NiPr₂) binds at X–H and loses NiPr₂ as HNiPr₂; and in this step the grafted group loses H as H₂ to another X–H", "what_changes": "the surface", "here": "amorphous InGaZnO₄ with 6.9 OH per nm²"}], "method": {"slab": "The slab was cut from a glass that the learned potential PET-MAD-S 1.6 quenched from the melt, and that r²SCAN+rVV10 relaxed to zero stress. Its lower part is held, and carries three split water molecules. That potential placed the water, and annealed the slab, and r²SCAN+rVV10 then chose among several forms. This is one patch of 1.2 nm² of one glass, whose sites differ from each other and from other patches'. For this record DFT relaxed all but the 49 held atoms of the slab's 108 (Ga₁₂In₁₂Zn₁₂SiH₁₆O₅₅), in a periodic cell of 10.83 by 10.76 Å at 88° (1.16 nm²) that is 27.5 Å high.", "dft": "Plane-wave PAW DFT in our DFT code, with a cutoff of 540 eV (around which the plane waves fade out), the Γ point alone, Gaussian smearing of 0.01 eV and a dipole correction. Each gas is one molecule in a box, at the same cutoff. Structures were converged on r²SCAN+rVV10's own forces, to 0.03 eV/Å unless a doubt says otherwise, by our optimiser, in which a learned potential only chooses the next point. Each energy is then a single point with a search for lower electronic states, magnetic ones included. The values in HSE06-D3(BJ), rev-vdW-DF2, RPBE and ωB97M-V are such single points on r²SCAN+rVV10's structures, and not those methods' own minima or saddles. RPBE has no dispersion term, so can put a state that dispersion binds, as it does a large adsorbed molecule, far too high.", "search": "Paths were searched with the potential PET-MAD (PET-MAD-S 1.6, learned from r²SCAN without spin), with D3(BJ) added. From 33 choices of reacting atoms it relaxed 224 poses with the bonds half made, tried to climb from 33 of them to saddles, and drove the bonds from 20 other starts, and found 35 paths, repeats included. The choices were of these sorts: at an OH bonded to one Ga, with that group's own hydrogen; at an OH bonded to one Ga and one In, with that group's own hydrogen; at an OH bonded to two Zn, with that group's own hydrogen; at an OH bonded to two Zn, with the proton of a neighbour, an OH bonded to one Ga; at an OH bonded to one Ga and one In, with the proton of a neighbour, an OH bonded to one Ga and one In; at an OH bonded to two Zn, with the proton of a neighbour, an OH bonded to one Ga and one In; at an OH bonded to one Ga, with the proton of a neighbour, an OH bonded to two Zn; at an O atom bonded to two Ga and one Zn, with the proton of a neighbour, an OH bonded to one Ga; and 1 more. A second learned potential made 177 further searches for saddles. 6 of the lowest paths were then tried in DFT. The record gives one that runs downhill from the gas if there is one, and otherwise the lowest, preferring those without side reactions. Each saddle has a negative curvature in DFT, and was followed down on both sides. A lower path, or another reaction altogether, may exist.", "zero_point_terms": "They are harmonic, from the vibrations of 8 atoms at and around the reacting bonds, with all the others held. Each is for r²SCAN+rVV10's own states, and needn't suit a method whose value is between others.", "warnings": "The optimiser's points go through the program's interface for dynamics, which can warn of a trajectory's energy whenever the search jumps to an unrelated structure. A real change of electronic state at a given structure shows against its single point, and is then listed as a doubt."}, "known_errors": ["This sort of step missed our check against measurements. Against 4 measured apparent activation energies, of silanes with silica's OH and of water with Al–CH₃, with zero-point terms added, r²SCAN+rVV10 was off by 0.27 eV on average (31% of their mean size), and too low in 2. On the same structures the error was 0.26 eV (30%) in HSE06-D3(BJ), 0.28 eV (33%) in rev-vdW-DF2, 0.48 eV (56%) in RPBE. Of 5 differences over 0.3 eV between those cases, r²SCAN+rVV10 had the right sign in 3, and was off by 0.45 eV (55%) on average. One reference was measured in supercritical CO₂, and one is our slope through two measured rates. No barrier of a metal precursor, or on a nitride, was checked. As a rough test of energies, one molecule's ligand exchanges in r²SCAN+rVV10 released this share of a whole cycle's measured heat, which includes the film's condensation: 72% for Al₂O₃.", "In 97 random steps of this kind, searched with one potential, a second search with twice the tries found a path more than 0.1 eV lower, or one with no barrier, in 16, where barriers averaged 0.9 eV. Three slower ones hadn't ended, and neither search can find a mechanism that wasn't among its routes.", "On our structures, mostly of non-metals, VASP's single points repeated 133 of r²SCAN+rVV10's barriers to 0.008 eV on average (1% of their mean size), and 159 reaction energies to 0.012 eV (1%). A finer k-mesh moved such values by under 0.01 eV on average (under 1%), and by 0.17 eV at most.", "Energies are electronic ones, extrapolated to no smearing, with no zero-point, thermal or entropy terms and no spin–orbit coupling. They hold for this slab and coverage, and the slab's size wasn't varied for this case."], "doubts": ["Some of these results are doubtful; see the notes after them."], "reacting_bonds": {"site_and_mechanism": "at an OH bonded to one Ga, with that group's own hydrogen", "bonds_to_form": ["H98–H108", "Si105–O97"], "bonds_to_break": ["O97–H98", "Si105–H108"]}, "outcome": "One saddle was found on the path.", "values": [{"quantity": "barrier", "definition": "The energy of the saddle less that of the surface before the step.", "eV": {"r²SCAN+rVV10": 1.13, "HSE06-D3(BJ)": 1.19, "rev-vdW-DF2": 1.18, "RPBE": 1.4, "ωB97M-V": 1.31}, "agreement": "The slab's 4 methods with dispersion span 0.18 eV, or 16% of r²SCAN+rVV10's value.", "zero_point_term_to_add_eV": {"r²SCAN+rVV10": -0.08}}, {"quantity": "reverse barrier", "definition": "The energy of the saddle less that of the path's end.", "eV": {"r²SCAN+rVV10": 1.96, "HSE06-D3(BJ)": 1.9, "rev-vdW-DF2": 1.9, "RPBE": 1.97, "ωB97M-V": 2.1}, "agreement": "The slab's 4 methods with dispersion span 0.20 eV, or 10% of r²SCAN+rVV10's value.", "zero_point_term_to_add_eV": {"r²SCAN+rVV10": 0.02}}, {"quantity": "reaction energy", "definition": "The energy of the products apart less that of the surface before the step. It's negative where the step releases energy. The surface after was relaxed from this path's end, and may not be in its lowest form.", "eV": {"r²SCAN+rVV10": -0.75, "HSE06-D3(BJ)": -0.61, "rev-vdW-DF2": -0.65, "RPBE": -0.62, "ωB97M-V": -0.7}, "agreement": "The slab's 4 methods with dispersion agree on the sign, and span 0.14 eV, or 19% of r²SCAN+rVV10's value. RPBE, without dispersion, has the same sign as r²SCAN+rVV10.", "zero_point_term_to_add_eV": {"r²SCAN+rVV10": -0.18}}, {"quantity": "reaction energy before anything leaves", "definition": "The energy of the path's end less that of the surface before the step.", "eV": {"r²SCAN+rVV10": -0.83, "HSE06-D3(BJ)": -0.71, "rev-vdW-DF2": -0.72, "RPBE": -0.56, "ωB97M-V": -0.79}, "agreement": "The slab's 4 methods with dispersion agree on the sign, and span 0.12 eV, or 14% of r²SCAN+rVV10's value. RPBE, without dispersion, has the same sign as r²SCAN+rVV10.", "zero_point_term_to_add_eV": {"r²SCAN+rVV10": -0.1}}, {"quantity": "desorption energy of what leaves", "definition": "The energy of the products apart less that of the path's end. It includes the surface's relaxation afterwards, and no barrier to it was searched for.", "eV": {"r²SCAN+rVV10": 0.08, "HSE06-D3(BJ)": 0.1, "rev-vdW-DF2": 0.07, "RPBE": -0.05, "ωB97M-V": 0.09}, "agreement": "The slab's 4 methods with dispersion agree on the sign, and span 0.03 eV. RPBE, without dispersion, has the opposite sign to r²SCAN+rVV10.", "zero_point_term_to_add_eV": {"r²SCAN+rVV10": -0.09}}], "rate_constants": {"about": "log₁₀ of rates in s⁻¹ over one saddle at one site, by harmonic transition-state theory. Each takes its method's energies, and r²SCAN+rVV10's quantum vibrations of the atoms that the zero-point terms cover, with those under 50 cm⁻¹ raised to that. The spread is that of the methods with dispersion. It isn't the whole error, since tunnelling, other paths, anharmonic motion and the other atoms' entropy are left out. None is given where a barrier is too low for the theory, or from a molecule that the method binds by under 3kT. They haven't been checked against measurements, and aren't rates of growth or etching.", "tables": [{"of": "From the surface before the step over the saddle.", "rates": [{"celsius": 100, "log10_per_second": {"r²SCAN+rVV10": -2.8, "HSE06-D3(BJ)": -3.5, "rev-vdW-DF2": -3.4, "RPBE": -6.4, "ωB97M-V": -5.1}, "spread_in_decades": 2.3}, {"celsius": 200, "log10_per_second": {"r²SCAN+rVV10": 0.2, "HSE06-D3(BJ)": -0.4, "rev-vdW-DF2": -0.3, "RPBE": -2.7, "ωB97M-V": -1.7}, "spread_in_decades": 1.9}, {"celsius": 300, "log10_per_second": {"r²SCAN+rVV10": 2.1, "HSE06-D3(BJ)": 1.6, "rev-vdW-DF2": 1.7, "RPBE": -0.3, "ωB97M-V": 0.5}, "spread_in_decades": 1.6}, {"celsius": 400, "log10_per_second": {"r²SCAN+rVV10": 3.4, "HSE06-D3(BJ)": 3.0, "rev-vdW-DF2": 3.1, "RPBE": 1.4, "ωB97M-V": 2.1}, "spread_in_decades": 1.3}]}]}, "notes": ["Where two minima follow each other on the path, the saddle between them wasn't located. They can differ in conformation or in bonding.", "A separate search over sites and conformers found no product of this equation alone that lies more than 0.05 eV below this path's."], "states": {"about": "All of these are r²SCAN+rVV10's, unless a key names another method. An atom's number is its place in the cell, and a bonded neighbour is any atom within about 1.3 times the sum of the covalent radii, which at a saddle can be a mere contact. Energies count from the surface before the step, with any arriving gas far away. An imaginary wavenumber is from DFT's curvature along a direction that the optimiser's model gave, so its size is a lower limit. Stiff vibrations are the harmonic ones above 1300 cm⁻¹, of the atoms around the reacting bonds alone. A slab's gap and edges are those of the whole thin slab at its k-points, surface states and underside included, so they aren't the material's own. Where a molecule has no bound empty level, its LUMO is a state of its box. The dipole is the whole cell's, and is positive where its positive end is on top.", "in_order": [{"state": "the surface before the step", "is": "a minimum", "energy_eV": 0.0, "lengths_Å": {"H98–H108": 3.64, "Si105–O97": 3.45, "O97–H98": 0.96, "Si105–H108": 1.48}, "stiff_vibrations_per_cm": [2121, 2165, 2233, 3840], "bonded_neighbours_Å": {"O97": "H98 0.96, Ga83 1.81", "H98": "O97 0.96", "Si105": "H108 1.48, H107 1.49, H106 1.50, O66 1.62", "H108": "Si105 1.48"}, "bader_charges_e": {"O97": -1.24, "H98": 0.57, "Si105": 2.96, "H108": -0.69}, "gap_eV": {"r²SCAN+rVV10": 1.88, "HSE06-D3(BJ)": 3.02}, "band_edges_from_the_vacuum_eV": {"r²SCAN+rVV10": {"highest_filled": -5.88, "lowest_empty": -4.0}, "HSE06-D3(BJ)": {"highest_filled": -6.7, "lowest_empty": -3.68}}, "dipole_e_Å": -0.36}, {"state": "the path's start", "is": "a minimum", "energy_eV": 0.0, "lengths_Å": {"H98–H108": 3.65, "Si105–O97": 3.46, "O97–H98": 0.96, "Si105–H108": 1.48}}, {"state": "intermediate 1", "is": "a minimum", "energy_eV": 0.9, "lengths_Å": {"H98–H108": 1.95, "Si105–O97": 1.97, "O97–H98": 0.97, "Si105–H108": 1.58}}, {"state": "the saddle", "is": "a saddle", "energy_eV": 1.13, "lengths_Å": {"H98–H108": 1.28, "Si105–O97": 1.78, "O97–H98": 1.06, "Si105–H108": 1.93}, "angles_deg": {"O97–H98–H108": 133, "Si105–H108–H98": 73, "H98–O97–Si105": 84, "H108–Si105–O97": 71}, "imaginary_wavenumber_per_cm": 732, "stiff_vibrations_per_cm": [1372, 2125, 2241, 2391], "bonded_neighbours_Å": {"O97": "H98 1.06, Si105 1.78, Ga83 1.88", "H98": "O97 1.06", "Si105": "H106 1.47, H107 1.49, O66 1.65, O97 1.78", "H108": "none"}, "bader_charges_e": {"O97": -1.43, "H98": 0.55, "Si105": 3.01, "H108": -0.57}, "gap_eV": {"r²SCAN+rVV10": 1.61, "HSE06-D3(BJ)": 2.43}, "dipole_e_Å": -0.51}, {"state": "the path's end", "is": "a minimum", "energy_eV": -0.83, "lengths_Å": {"H98–H108": 0.75, "Si105–O97": 1.63, "O97–H98": 2.63, "Si105–H108": 3.77}, "stiff_vibrations_per_cm": [2112, 2208, 4339], "bonded_neighbours_Å": {"O97": "Si105 1.63, Ga83 1.81", "H98": "H108 0.75", "Si105": "H106 1.48, H107 1.50, O97 1.63, O66 1.63", "H108": "H98 0.75"}, "bader_charges_e": {"O97": -1.52, "H98": -0.01, "Si105": 3.09, "H108": 0.01}, "gap_eV": {"r²SCAN+rVV10": 1.96, "HSE06-D3(BJ)": 3.11}, "dipole_e_Å": -0.44}, {"state": "the surface after the step", "is": "a minimum", "lengths_Å": {"Si105–O97": 1.63}, "stiff_vibrations_per_cm": [2109, 2210], "bonded_neighbours_Å": {"O97": "Si105 1.63, Ga83 1.81", "Si105": "H106 1.48, H107 1.50, O97 1.63, O66 1.63"}, "bader_charges_e": {"O97": -1.53, "Si105": 3.09}, "gap_eV": {"r²SCAN+rVV10": 1.95, "HSE06-D3(BJ)": 3.11}, "band_edges_from_the_vacuum_eV": {"r²SCAN+rVV10": {"highest_filled": -6.06, "lowest_empty": -4.11}, "HSE06-D3(BJ)": {"highest_filled": -6.88, "lowest_empty": -3.77}}, "dipole_e_Å": -0.42}, {"state": "the leaving gas", "is": "a molecule of H₂", "lengths_Å": {"H98–H108": 0.74}, "stiff_vibrations_per_cm": [4430], "bonded_neighbours_Å": {"H98": "H108 0.74", "H108": "H98 0.74"}, "bader_charges_e": {"H98": 0.0, "H108": 0.0}, "homo_lumo_gap_eV": {"r²SCAN+rVV10": 10.91, "HSE06-D3(BJ)": 11.49}}]}, "structures": {"about": "Positions in Å of the reacting groups and the atoms that hold them, with the vacuum along +z. The slab is periodic in its plane, so two bonded atoms may be printed a cell apart. The minima and saddles are r²SCAN+rVV10's.", "the path's start": "O66 7.20 5.85 17.66; Ga83 6.94 9.23 15.58; O97 5.73 9.37 16.92; H98 5.70 10.26 17.30; Si105 5.59 6.01 17.70; H106 4.99 4.67 18.03; H107 5.02 6.40 16.37; H108 5.12 6.95 18.74", "the saddle": "O66 7.05 6.32 17.46; Ga83 7.11 9.14 15.49; O97 6.29 8.81 17.15; H98 5.30 9.13 17.36; Si105 5.67 7.21 17.65; H106 5.40 7.06 19.09; H107 4.73 6.55 16.69; H108 4.25 8.51 17.76", "the path's end": "O66 7.02 6.28 17.42; Ga83 7.09 9.15 15.53; O97 6.46 8.92 17.21; H98 4.31 10.07 18.20; Si105 6.04 7.49 17.86; H106 6.05 7.64 19.34; H107 4.65 7.12 17.43; H108 3.63 10.38 18.15"}, "notes_on_the_results": {"doubts": ["Intermediate 1 lies 0.90 eV above the path's start. No path up to it was converged, so a higher saddle may lie there.", "The step draws O66 and O97, which are to hold Si105, from 3.9 to 2.7 Å apart. Its energies include any strain of that, and may be far lower at a closer pair."]}, "run_times": ["search for the lowest product with the learned potential PET-MAD and D3(BJ), 2 runs (108 to 130 atoms): 480 to 946 s each on 16 vCPUs (AMD EPYC).", "first guesses at the step's saddles with the learned potential PET-MAD and D3(BJ), 2 runs (108 to 130 atoms): 483 to 613 s each on 16 vCPUs (AMD EPYC, Intel Xeon).", "relaxations with a learned potential, and not DFT, 2 runs (106 to 108 atoms): 31 to 45 s each on one shared H100.", "checks of the proposed structures with the learned potential PET-MAD and D3(BJ), 3 runs (108 to 130 atoms): 37 to 140 s each on 8 vCPUs (AMD EPYC).", "r²SCAN+rVV10 relaxation in our DFT code, with the learned potential PET-MAD choosing the steps, 9 runs (105 to 108 atoms): 39 to 221 s each on 16 vCPUs (AMD EPYC, Intel Xeon).", "r²SCAN+rVV10 single point in our DFT code, with a search for lower electronic states, 13 runs (105 to 108 atoms): 45 to 211 s each on 16 vCPUs (AMD EPYC, Intel Xeon).", "r²SCAN+rVV10 relaxation of a molecule in our DFT code, with the learned potential PET-MAD choosing the steps, 2 runs (2 to 25 atoms): 21 to 45 s each on 8 vCPUs (AMD EPYC, Intel Xeon).", "r²SCAN+rVV10 single point of a molecule in our DFT code, with a search for lower electronic states, 2 runs (2 to 25 atoms): 28 to 52 s each on 8 vCPUs (AMD EPYC, Intel Xeon).", "search for the step's paths with the learned potential PET-MAD and D3(BJ) (108 atoms): 5,114 s on 16 vCPUs (AMD EPYC).", "searches for saddles and their ends with a learned potential, and not DFT, 3 runs (108 atoms): 33 to 409 s each on one shared H100.", "turning groups about their bonds, with no energies: 2 s on 4 vCPUs (AMD EPYC).", "r²SCAN+rVV10 search for saddles and their ends in our DFT code, with the learned potential PET-MAD choosing the steps (108 atoms): 1,669 s on 16 vCPUs (Intel Xeon).", "rev-vdW-DF2 single point of a molecule in our DFT code, with a search for lower electronic states (2 atoms): 10 s on 8 vCPUs (AMD EPYC).", "RPBE single point of a molecule in our DFT code, with a search for lower electronic states (2 atoms): 6 s on 8 vCPUs (AMD EPYC).", "HSE06-D3(BJ) single point of a molecule in our DFT code, with a search for lower electronic states (2 atoms): 11 s on 8 vCPUs (AMD EPYC).", "ωB97M-V single point of a molecule in our DFT code, with a search for lower electronic states (2 atoms): 28 s on 8 vCPUs (AMD EPYC).", "rev-vdW-DF2 single point in our DFT code, with a search for lower electronic states (108 atoms): 39 s on 16 vCPUs (AMD EPYC).", "RPBE single point in our DFT code, with a search for lower electronic states (108 atoms): 44 s on 16 vCPUs (Intel Xeon).", "HSE06-D3(BJ) single point in our DFT code, with a search for lower electronic states (108 atoms): 558 s on 16 vCPUs (Intel Xeon).", "ωB97M-V single point in our DFT code, with a search for lower electronic states (108 atoms): 747 s on 16 vCPUs (Intel Xeon).", "rev-vdW-DF2 single points on 3 structures in our DFT code, with a search for lower electronic states (108 atoms): 157 s on 16 vCPUs (Intel Xeon).", "RPBE single points on 3 structures in our DFT code, with a search for lower electronic states (108 atoms): 93 s on 16 vCPUs (AMD EPYC).", "HSE06-D3(BJ) single points on 3 structures in our DFT code, with a search for lower electronic states (108 atoms): 984 s on 16 vCPUs (Intel Xeon).", "ωB97M-V single points on 3 structures in our DFT code, with a search for lower electronic states (108 atoms): 3,184 s on 16 vCPUs (Intel Xeon).", "r²SCAN+rVV10 force constants by finite differences in our DFT code, 4 runs (106 to 108 atoms): 239 to 1,371 s each on 16 vCPUs (AMD EPYC, Intel Xeon).", "r²SCAN+rVV10 force constants by finite differences in our DFT code (2 atoms): 25 s on 8 vCPUs (AMD EPYC)."]}